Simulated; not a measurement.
{"formula": "AlPO4", "space_group": "P2_1", "property": "Bader charges", "method": {"name": "r²SCAN, with Bader's analysis of the density", "program": "our DFT code", "known_error": "In our tests on over 100 crystals, our DFT code's and VASP's mean charges of an element differed by 0.01 e in the median, and by about 0.3 e at most, in perchlorates, where our DFT code's match a calculation with all the electrons."}, "notes": ["A Bader charge is not an oxidation state: in a salt it's usually smaller, and in an alloy it also counts how the atoms share the space.", "Our own script averages the atoms' charges, and gives any maximum of the density on a bond between two like atoms of a non-metal or metalloid to those atoms.", "The remaining notes are on the crystal's structure and ground state.", "A real form can lie above another if it is made at high pressure or temperature. DFT can also misrank two forms, as r²SCAN puts rutile above anatase, and hcp Co above bcc.", "The gap in r²SCAN is typically 20 to 30% too narrow, by our tests."], "caution": "The crystal's structure or ground state is in some doubt; see the notes after the results.", "structure": {"cell": {"a": 5.091, "b": 8.316, "c": 4.984, "beta": 119.2}, "sites": [["Al", "2a", 0.1709, 0, 0.4251], ["P", "2a", 0.1738, 0.3741, 0.247], ["O", "2a", -0.0557, 0.3855, 0.9057], ["O", "2a", 0.0805, 0.482, 0.4346], ["O", "2a", 0.1923, 0.2005, 0.3494], ["O", "2a", 0.52, 0.9296, 0.7043]], "relaxed_in": "r²SCAN", "starting_structure": "a measured one from the Crystallography Open Database"}, "values": {"mean_charges_e": {"Al": 2.61, "P": 3.95, "O": -1.64}, "mean_basin_volumes_Å3": {"Al": 3.5, "P": 2.7, "O": 19.2}}, "ground_state": {"method": "r²SCAN", "program": "our DFT code", "energy_above_hull_meV_per_atom": 10, "magnetic_order": "none"}, "notes_on_the_results": {"notes": ["The basins leave out 10% of the cell, where the density is under 0.001 electrons per bohr³.", "The remaining notes are on the crystal's structure and ground state.", "The crystal's relaxation moved far from the starting structure.", "The crystal lies 10 meV per atom above another structure of this formula, a measured one (COD 9010367) in space group P3_121."]}, "run_times": {"this_property": ["Our DFT code, r²SCAN single point with Bader charges (12 atoms, 216 k-points): 24 s on 4 vCPUs (AMD EPYC)."]}}